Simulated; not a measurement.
{"formula": "CrMoSe2S2", "space_group": "P-6m2", "property": "a calculation that gave no result", "of": {"calculation": "spin-polarised G₀W₀", "settings": {"start": "HSE06"}}, "method": {"name": "spin-polarised G₀W₀, for the crystal as relaxed in r²SCAN+rVV10", "program": "VASP 6.6.1"}, "notes": ["The remaining notes are on the crystal's structure and ground state.", "r²SCAN+rVV10 can choose the wrong magnetic order, or give one to a crystal that really has none."], "caution": "The crystal's structure or ground state is in some doubt; see the notes after the results.", "structure": {"cell": {"a": 3.221, "c": 12.692}, "sites": [["Cr", "1a", 0, 0, 0], ["Mo", "1d", "1/3", "2/3", 0.5], ["Se", "2h", "1/3", "2/3", 0.1254], ["S", "2g", 0, 0, 0.3786]], "relaxed_in": "r²SCAN+rVV10", "starting_structure": "a calculated one, made by putting other elements into a structure from the Materials Project or the Crystallography Open Database and relaxing it with the learned potential PET-OMat"}, "ground_state": {"method": "r²SCAN+rVV10", "program": "our DFT code", "energy_above_hull_meV_per_atom": 89, "magnetic_order": "antiferromagnetic"}, "notes_on_the_results": {"notes": ["In so large a cell the basis's effect is found with parallel spins, and with those r²SCAN+U settled in another state.", "The remaining notes are on the crystal's structure and ground state.", "The crystal's relaxation moved far from the starting structure.", "The crystal's relaxation began in space group Amm2 with 6 atoms in the primitive cell, and ended within 0.03 Å of the higher symmetry of space group P-6m2.", "Calculated moments can open a gap as narrow as this crystal's in one that is really a metal, as r²SCAN's do in TaSe₂, though a real gap may also be wider."]}, "run_times": {"this_calculation": ["VASP, G₀W₀@r²SCAN+U quasiparticle energies with ground states in r²SCAN and r²SCAN+U (6 atoms, 4 k-points, 304 bands, 100 eV screening cutoff, spin-polarised): 88 s on 16 vCPUs (Intel Xeon)."]}}